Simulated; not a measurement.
{"property": "binding energies and charge levels of a defect pair", "host": "wurtzite AlN", "formula": "AlN", "space_group": "P6_3mc", "defect": "B on a site of Al next to Hf on a site of Al", "symbol": "B_Al–Hf_Al", "method": "The defects' values and the gaps are calculated by DFT, and not measured. The main ones are the hybrid HSE06's, with PBE0's and r²SCAN's beside them where those were obtained. The program is the DFT code, a plane-wave PAW code, at 420 eV, with one mean-value k-point in each supercell. In every functional the cell is held at r²SCAN's lattice, and the host's sites and the distances between them are r²SCAN's. At each charge r²SCAN relaxed many starts in the small cell (sites, bonds made or broken, spins and random moves), and the best of those in the main cell. HSE06 then relaxed the best few at the charges that might be stable, with further starts where a carrier might settle on one atom. PBE0, whose gap is wider, relaxed HSE06's lowest states again. Charged cells have Kumagai and Oba's correction (Phys. Rev. B 89, 195205), by our own code, with the static permittivity. Band edges are the perfect crystal's in the same functional, a hybrid's from a coarse mesh plus r²SCAN's change to a fine one, and they aren't shifted to the measured gap. As a check of the size, r²SCAN's lowest structures were relaxed again in the large cell. There is no spin–orbit coupling, dispersion term or vibrational energy. Each run's spin is collinear and fixed. Open shells with no net spin were tried only on dangling bonds in a covalent crystal, or where some moments had turned over by themselves. Holes on separate anions were mostly tried only with parallel spins, so their net spin is undecided.", "known_error": "Against 60 measured levels of pairs, most of them in Si and none a deep one in an oxide, this method's HSE06 missed by 0.09 eV on average and by at most 0.42, so close levels or spins may be in the wrong order, and 14 of the 60 came out metastable or at or beyond a band's edge. Against 18 measured binding energies HSE06 missed by 0.21 eV on average and by at most 0.74, nearly always binding too strongly. Other functionals' values weren't checked against measurements. Levels in wide-gap oxides and nitrides are probably less sure, since they move with the share of exact exchange. The large cell moved about 95% of r²SCAN's levels and bindings by 0.09 eV or less, though it tends to move a layered host's further. Searching 61 defects again, with three times the random moves, found a lower state in HSE06 for 5 of them, by 0.2 to 0.5 eV, and at 7 of 183 stable charges.", "definitions": "The two parts are nearest neighbours of their kinds of site, and an interstitial lies beside its partner or on an atom beside it. A binding energy is the separate parts' energy less the pair's, so it's positive where they attract. At a fixed charge the parts share it in the cheapest way that their counted states allow, which may leave a hole (h⁺) or an electron (e⁻) to the crystal. At a given Fermi level each has its own stable charge, and electrons come and go at that level. A neutral defect is the lowest of its neutral state and its charged ones with their carriers given to the crystal, at the band's edge or self-trapped. Each charge has the lowest sites, shape and spin that were found for it, so a level may join states on unlike sites. Levels are thermodynamic. Stable charges, structures and unlabelled values are HSE06's. A level at or just beyond an edge is of a localised state, and may lie inside the real gap, above all where HSE06's is too narrow. Another functional's values are for the same charges, from its own valence band, and may lie outside its own gap. They're left out where no such state was obtained in it, or its lowest isn't counted. A state isn't counted if a carrier has over 30% of its weight spread on the far half of the atoms, so shallow, hydrogen-like levels are missing, and such a donor or acceptor shows as charged across the gap. Nor is one in which the host breaks down at an extreme charge, by joining its anions with more holes than the parts bring or by further atoms leaving their sites, though most that have a milder charge's shape do count, as do most pairs with v_O at +2. Such states weren't searched in full. A state's energy is its cell's less the perfect cell's, with its electrons exchanged at the valence band's top and no reservoir for its atoms. Its nearest atoms are in Å from its middle. An atom's moment is the spin in its share of the cell, which can be a neighbour's dangling bond's. A small v is a vacancy.", "notes_with_values_in_HSE06_unless_they_name_another_method": ["Some of these results are doubtful; see the notes after them."], "band_gap_eV": {"HSE06": 5.6, "PBE0": 6.32, "r2SCAN": 4.88}, "binding_energies": {"at_fixed_charge": [{"reaction": "B_Al(+1) + Hf_Al(+1) → B_Al–Hf_Al(+2)", "binding_eV": {"HSE06": -0.18, "PBE0": -0.18, "r2SCAN": -0.15, "r2SCAN_in_the_large_cell": -0.16}}, {"reaction": "B_Al(0) + Hf_Al(+1) → B_Al–Hf_Al(+1)", "binding_eV": {"HSE06": 0.17, "PBE0": 0.17, "r2SCAN": 0.17, "r2SCAN_in_the_large_cell": 0.12}}, {"reaction": "B_Al(0) + Hf_Al(0) → B_Al–Hf_Al(0)", "binding_eV": {"HSE06": 0.42, "PBE0": 0.41, "r2SCAN": 0.41, "r2SCAN_in_the_large_cell": 0.38}}, {"reaction": "B_Al(0) + Hf_Al(-1) → B_Al–Hf_Al(-1)", "binding_eV": {"HSE06": 0.81, "PBE0": 0.81, "r2SCAN": 0.79, "r2SCAN_in_the_large_cell": 0.79}}], "by_fermi_level_in_HSE06": [{"fermi_level": "the valence band's top", "reaction": "B_Al(+1) + Hf_Al(+1) → B_Al–Hf_Al(+2)", "binding_eV": {"HSE06": -0.18}}, {"fermi_level": "mid-gap", "reaction": "B_Al(0) + Hf_Al(+1) → B_Al–Hf_Al(+1)", "binding_eV": {"HSE06": 0.17}}, {"fermi_level": "the conduction band's bottom", "reaction": "B_Al(0) + Hf_Al(-1) → B_Al–Hf_Al(-1)", "binding_eV": {"HSE06": 0.81}}], "between_neutral_defects_in_HSE06": {"binding_eV": {"HSE06": 0.42}, "with_their_carriers_in_the_crystal": []}, "further_apart_in_r2SCAN": {"charge": 1, "about": "Some pairings beyond nearest neighbours, on the nearest pair's kinds of site, each relaxed once at its spin, with no search. A negative energy means that it's bound more strongly.", "pairings": [{"sites_apart_Å": 4.37, "energy_above_the_nearest_pair_eV": {"r2SCAN": 0.14}}, {"sites_apart_Å": 4.37, "energy_above_the_nearest_pair_eV": {"r2SCAN": 0.16}}, {"sites_apart_Å": 4.37, "energy_above_the_nearest_pair_eV": {"r2SCAN": 0.17}}]}}, "stable_charges_in_HSE06": [2, 1, 0, -1], "charge_transition_levels": [{"transition": "(+2/+1)", "above_valence_band_eV": {"HSE06": 0.18, "PBE0": 0.56, "r2SCAN": -0.28, "r2SCAN_in_the_large_cell": -0.24}, "below_conduction_band_in_HSE06_eV": 5.41}, {"transition": "(+1/0)", "above_valence_band_eV": {"HSE06": 4.7, "PBE0": 5.08, "r2SCAN": 4.1, "r2SCAN_in_the_large_cell": 4.07}, "below_conduction_band_in_HSE06_eV": 0.9}, {"transition": "(0/-1)", "above_valence_band_eV": {"HSE06": 5.06, "PBE0": 5.43, "r2SCAN": 4.48, "r2SCAN_in_the_large_cell": 4.46}, "below_conduction_band_in_HSE06_eV": 0.54}], "parts_alone": {"B_Al": {"stable_charges_in_HSE06": [1, 0], "charge_transition_levels": [{"transition": "(+1/0)", "above_valence_band_eV": {"HSE06": 0.54, "PBE0": 0.92, "r2SCAN": 0.04, "r2SCAN_in_the_large_cell": 0.04}, "below_conduction_band_in_HSE06_eV": 5.06}]}, "Hf_Al": {"stable_charges_in_HSE06": [1, 0, -1], "charge_transition_levels": [{"transition": "(+1/0)", "above_valence_band_eV": {"HSE06": 4.94, "PBE0": 5.32, "r2SCAN": 4.33, "r2SCAN_in_the_large_cell": 4.34}, "below_conduction_band_in_HSE06_eV": 0.66}, {"transition": "(0/-1)", "above_valence_band_eV": {"HSE06": 5.45, "PBE0": 5.83, "r2SCAN": 4.87, "r2SCAN_in_the_large_cell": 4.87}, "below_conduction_band_in_HSE06_eV": 0.15}]}}, "states": [{"method": "HSE06", "charge": 3, "stable_for_fermi_levels_eV": null, "net_spin_μB": 0, "structure": "One B lies 0.56 Å from a 4-fold site of Al, with 3 N at 1.50 to 1.52 Å. One Hf lies on a 4-fold site of Al, with 5 N at 2.02 to 2.83 Å. Those two atoms are 3.17 Å apart.", "energy_eV": {"HSE06": -14800.371}, "of_which_Kumagai_Oba_correction_eV": 2.175}, {"method": "HSE06", "charge": 2, "stable_for_fermi_levels_eV": [0.0, 0.18], "net_spin_μB": 1, "structure": "One B lies 0.59 Å from a 4-fold site of Al, with 3 N at 1.51 Å. One Hf lies on a 4-fold site of Al, with 4 N at 2.01 to 2.09 Å. Those two atoms are 3.18 Å apart. Its largest moments, in μB, are 0.80 on N.", "energy_eV": {"HSE06": -14801.949}, "of_which_Kumagai_Oba_correction_eV": 1.127, "nearest_atoms": ["B 0.00 -1.14 -1.10", "Hf 0.00 1.14 1.10", "N 0.00 -0.82 0.37", "N -1.34 -1.44 -1.74", "N 1.34 -1.44 -1.75", "N -1.65 2.18 0.62", "N 1.66 2.18 0.62", "N 0.00 1.21 3.15", "N 0.00 1.50 -1.85"], "next_state_found": {"method": "HSE06", "higher_by_eV": {"HSE06": 0.12}, "net_spin_μB": 1, "structure": "One B lies 0.53 Å from a 4-fold site of Al, with 3 N at 1.51 to 1.54 Å. One Hf lies on a 4-fold site of Al, with 5 N at 2.00 to 2.90 Å. Those two atoms are 3.14 Å apart. Its largest moments, in μB, are 0.79 on N."}}, {"method": "HSE06", "charge": 1, "stable_for_fermi_levels_eV": [0.18, 4.7], "net_spin_μB": 0, "structure": "One B lies on a 4-fold site of Al, with 4 N at 1.63 to 1.69 Å. One Hf lies on a 4-fold site of Al, with 5 N at 2.01 to 2.87 Å. Those two atoms are 3.13 Å apart.", "energy_eV": {"HSE06": -14801.764}, "of_which_Kumagai_Oba_correction_eV": 0.363, "nearest_atoms": ["B 1.56 -0.01 0.06", "Hf -1.56 0.01 -0.06", "N 2.89 -0.77 -0.48", "N 1.50 0.00 1.72", "N 0.24 -0.85 -0.53", "N 1.49 1.59 -0.48", "N -1.62 1.95 -0.60", "N -3.28 -0.95 -0.59", "N -1.61 0.01 1.98"], "next_state_found": {"method": "HSE06", "higher_by_eV": {"HSE06": 0.02}, "net_spin_μB": 0, "structure": "One B lies on a 4-fold site of Al, with 4 N at 1.63 to 1.76 Å. One Hf lies on a 4-fold site of Al, with 5 N at 2.02 to 2.77 Å. Those two atoms are 2.97 Å apart."}}, {"method": "HSE06", "charge": 0, "stable_for_fermi_levels_eV": [4.7, 5.06], "net_spin_μB": 1, "structure": "One B lies on a 4-fold site of Al, with 4 N at 1.57 to 1.71 Å. One Hf lies on a 4-fold site of Al, with 5 N at 2.07 to 2.82 Å. Those two atoms are 3.15 Å apart. Its largest moments, in μB, are 0.40 on Hf.", "energy_eV": {"HSE06": -14797.068}, "of_which_Kumagai_Oba_correction_eV": 0, "nearest_atoms": ["B 0.77 -1.37 0.11", "Hf -0.77 1.37 -0.11", "N 0.85 0.10 -0.45", "N 2.11 -2.16 -0.43", "N 0.72 -1.33 1.77", "N -0.67 -2.11 -0.45", "N -2.54 0.42 -0.60", "N -0.90 3.39 -0.54", "N -0.82 1.40 2.00"], "next_state_found": {"method": "HSE06", "higher_by_eV": {"HSE06": 0.03}, "net_spin_μB": 1, "structure": "One B lies on a 4-fold site of Al, with 4 N at 1.54 to 1.84 Å. One Hf lies on a 4-fold site of Al, with 5 N at 2.02 to 2.78 Å. Those two atoms are 2.98 Å apart. Its largest moments, in μB, are 0.41 on Hf."}}, {"method": "HSE06", "charge": -1, "stable_for_fermi_levels_eV": [5.06, 5.6], "net_spin_μB": 0, "structure": "One Hf lies on a 4-fold site of Al, with 4 N at 2.02 to 2.16 Å and 1 B at 2.36 Å. One B lies 0.84 Å from a 4-fold site of Al, with 3 N at 1.65 Å, 1 Al at 2.32 Å and 1 Hf at 2.36 Å. Those two atoms are 2.36 Å apart.", "energy_eV": {"HSE06": -14792.007}, "of_which_Kumagai_Oba_correction_eV": 0.051, "nearest_atoms": ["Hf -0.71 0.93 -0.14", "B 0.71 -0.93 0.14", "N 2.15 -0.92 -0.66", "N 0.71 -1.64 1.64", "N -0.70 -1.06 -0.71", "N 0.84 2.03 -0.81", "N -0.87 1.01 1.92", "N -2.54 1.91 -0.74", "Al 2.15 0.88 -0.05"], "next_state_found": {"method": "HSE06", "higher_by_eV": {"HSE06": 0.06}, "net_spin_μB": 2, "structure": "One B lies 0.53 Å from a 4-fold site of Al, with 3 N at 1.44 to 1.54 Å. One Hf lies 0.38 Å from a 4-fold site of Al, with 5 N at 2.10 to 2.69 Å. Those two atoms are 3.03 Å apart. Its largest moments, in μB, are 0.72 on Hf, 0.12 on N and 0.11 on N."}}], "search": {"charges_tried": [-3, -2, -1, 0, 1, 2, 3], "r2SCAN_relaxations_in_the_small_cell": 381, "r2SCAN_relaxations_in_the_main_cell": 53, "HSE06_relaxations": 28}, "host_crystal": {"lattice": "relaxed in r²SCAN", "primitive_cell_Å": ["3.1066 0.0000 0.0000", "-1.5533 2.6904 0.0000", "0.0000 0.0000 4.9785"], "atoms_Å": ["Al 0.0000 1.7936 0.0010", "Al 1.5533 0.8968 2.4902", "N 0.0000 1.7936 1.9008", "N 1.5533 0.8968 4.3900"], "static_permittivity_in_r2SCAN_xx_yy_zz": [7.7, 7.7, 9.1], "supercells": {"small": {"atoms": 72, "nearest_image_Å": 9.6}, "main": {"atoms": 160, "nearest_image_Å": 12.4, "matrix": [[-4, 0, 0], [1, -2, 2], [2, 5, 0]], "k_point": [0.188, 0.145, 0.25]}, "large": {"atoms": 320, "nearest_image_Å": 15.9}}}, "notes_on_the_results": {"notes_with_values_in_HSE06_unless_they_name_another_method": ["B_Al–Hf_Al(-1) has another spin within 0.1 eV, so its spin is undecided.", "As the cell gives it, B_Al–Hf_Al would also take the charge -2 within 0.3 eV of the conduction band. That isn't counted, as those electrons may be the host's own, and so may those of any level as near to that band.", "Hf_Al(-1) has another spin within 0.1 eV, so its spin is undecided."]}, "run_times": ["search of many r²SCAN relaxations, four at a time, in the small cell, 10 runs (72 atoms): 376 to 1,028 s each on 16 vCPUs (AMD EPYC).", "r²SCAN relaxation, in the main cell, 57 runs: 26 to 247 s each on 8 vCPUs (AMD EPYC, Intel Xeon).", "HSE06 band edges, in the primitive cell (4 atoms): 8 s on 32 vCPUs (AMD EPYC).", "r²SCAN band edges, in the primitive cell, 2 runs (4 atoms): 6 to 10 s each on 32 vCPUs (AMD EPYC).", "HSE06 relaxation, in the main cell, 29 runs: 5 to 16 s each on one H100.", "r²SCAN relaxation, in the large cell: 29 s on 32 vCPUs (AMD EPYC).", "r²SCAN relaxation, in the large cell, 5 runs: 5 to 9 s each on one H100.", "PBE0 relaxation, in the main cell, 6 runs: 4 to 7 s each on one H100.", "PBE0 band edges, in the primitive cell (4 atoms): 9 s on 32 vCPUs (AMD EPYC)."]}